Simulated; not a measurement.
{"formula": "RbLiAl2Cl8", "space_group": "R-3", "property": "band gap", "method": {"name": "HSE06, without phonons or spin–orbit coupling, but for the values that name the coupling", "program": "dft"}, "notes": ["HSE06's band edges were sought on its k-mesh, at points where the ground state's bands lie at or near their edges, and where its own levels pointed to a narrower gap. So a place that symmetry doesn't fix is usually taken from those bands, and is only rough.", "Coordinates of k are in the reciprocal axes of the conventional cell."], "structure": {"cell": {"a": 6.226, "c": 26.7}, "sites": [["Rb", "3a", 0, 0, 0], ["Li", "3b", 0, 0, 0.5], ["Al", "6c", 0, 0, 0.2474], ["Cl", "6c", 0, 0, 0.3278], ["Cl", "18f", -0.0023, 0.3282, 0.2235]], "relaxed_in": "r²SCAN+rVV10", "starting_structure": "a calculated one from the Alexandria database"}, "values": {"band_gap_eV": 7.03, "gap_type": "indirect", "valence_top_at": "near k = (0.55, −0.36, 0.96)", "conduction_bottom_at": "Γ", "least_direct_gap_eV": 7.08, "least_direct_gap_at": "Γ", "band_gap_with_spin_orbit_eV": 7.03}, "ground_state": {"method": "r²SCAN+rVV10", "program": "dft", "energy_above_hull_meV_per_atom": 0, "band_gap_eV": 6.29, "magnetic_order": "none"}, "notes_on_the_results": {"notes": ["Spin–orbit coupling doesn't change the gap in r²SCAN on this structure, and so is taken not to change HSE06's."], "on_the_method": {"known_error": "In our tests on 19 halides to which it gave over 6 eV, HSE06 was 2 eV narrower than the measured gap on average."}}, "run_times": {"this_property": ["HSE06 single point with band energies (12 atoms, 25 k-points, bands at 6 k-points): 21 s on 16 vCPUs (Intel Xeon).", "r²SCAN single point, 2 runs (12 atoms): 7 s (32 k-points) and 16 s (196 k-points) on 4 vCPUs (Intel Xeon).", "r²SCAN single point with band energies, 2 runs (12 atoms, 32 k-points): 17 s (bands at 41 k-points) and 18 s (bands at 51 k-points) on 4 vCPUs (Intel Xeon).", "r²SCAN+SOC single point with band energies (12 atoms, 32 k-points, with a search for the band edges over many further k-points): 6 s on 16 vCPUs (Intel Xeon).", "Together these used 11 vCPU-minutes.", "Of these, the runs added for a study of the band edges with spin–orbit coupling (methods run: r²SCAN, r²SCAN+SOC) used 5.5 vCPU-minutes.", "A calculation may also rest on runs that weren't added for it."]}}